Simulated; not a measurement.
{"step": "NHN* → NH* + N*", "face": "Pt(111)", "about": "Part of a network of reactions for the thermal atomic layer deposition of Pt on itself. The slab was cut from the crystal at rev-vdW-DF2's lattice (a = 3.954 Å), and is 6.8 Å thick, with its lowest 50% of atoms held. In rev-vdW-DF2's tests of this slab with Cl, CO and an adatom, a finer k-mesh than the energies' moved an energy of adsorption by up to 0.02 eV (1.5%), a wider cell (where the site was the same) by 0.03 eV (1.7%), and more held layers by 0.04 eV (2.7%), where the percentages are of those energies' mean size.", "method": "Plane-wave PAW DFT in our DFT code. rev-vdW-DF2 made the structures and vibrations, from starts that learned potentials proposed, and r²SCAN+rVV10, optB88-vdW and RPBE are single points on those structures. optB88-vdW is close kin to rev-vdW-DF2, so their agreement shows little, and RPBE has no dispersion, so it binds large fragments too weakly. A star marks what is adsorbed. Each fragment is alone in its cell on a clean face, where a film that grows is crowded and rough. Energies are electronic, with no zero-point energy unless they say so. The slab is Pt76, with its lowest 38 atoms held, in a cell of 1.29 nm² by 22.5 Å, with a dipole correction. Its k-mesh is 2×2 shifted for structures and 3×3 shifted for energies, which are extrapolated from a Gaussian smearing of 0.2 eV. Each energy had a search for lower electronic states. rev-vdW-DF2's also tested for a magnet, and the other methods have spin only where it found one. Wavenumbers are with the slab held still, so by the reduced mass the stretch of a bond to one of its atoms is too low, by up to about half where that atom is much the lighter. Reactants and products are each at their lowest found, and apart, from runs that aren't among those timed here. Atoms count as bonded within 1.22 times the sum of their covalent radii plus 0.1 Å, and hollows of different stacking aren't told apart.", "search": "The learned potential PET-MAD began 18 scans and 40 guesses with the bonds half made, and refined the lowest, which it also tried at 24 other places. Another learned potential climbed from 32 copies of the lowest tops. DFT tried 2 of the lowest paths, and a lower one may exist. Moves between sites and conformers are taken to be faster than the step. One calculator jumped between all these structures, which is the likely cause of any warning on its trajectory's energy.", "known_errors": ["Against 15 barriers of small molecules on Ru, Rh, Ir and NiAl, derived from measurements (three are those of functionals that match molecular beams, one of them RPBE), the mean absolute error was 0.41 eV (46% of the mean size) in rev-vdW-DF2, 0.50 (55%) in r²SCAN+rVV10, 0.35 (39%) in optB88-vdW and 0.16 (18%) in RPBE. On average rev-vdW-DF2 put the 7 from the gas 0.56 eV (77%) too low, the 5 splittings on the surface 0.29 eV (31%) too low and the 3 recombinations 0.28 eV (22%) too high. In rev-vdW-DF2, 29 differences between them of over 0.2 eV (0.87 on average) were 58% off, and 86% had the right sign. So rev-vdW-DF2 missed our pass mark (0.2 eV and 25%, with differences under 50% off and 85% right in sign). RPBE met it. Trends between faces are barely tested. No measured case had a halogen, a precursor or a large ligand, or was on Mo or a silicide.", "A random 162 steps were searched again on PET-MAD alone, about three times as hard and from another seed. In rev-vdW-DF2 its top was over 0.1 eV lower (about 14% of a typical barrier) in 24, and that much higher in 11. Only 10 of the lower ones were converged saddles that lead to the products, and those were at most 0.5 eV lower.", "As a test of the program alone, VASP made r²SCAN+rVV10 single points on the same structures for 1099 steps of smaller fragments without spin. Its barriers differed from our DFT code's by a mean 0.004 eV (0.6% of their mean size), and by at most 0.03."], "outcome": "The top is a saddle that was converged on DFT's forces, with a negative curvature along its mode. DFT relaxations from its two sides gave the structures before and after it. Those could stop at 0.05 eV/Å, so either may be a shelf and no true minimum.", "top_above_the_reactants_eV": {"rev-vdW-DF2": 1.82, "r²SCAN+rVV10": 1.79, "optB88-vdW": 1.87, "RPBE": 2.05, "range": "0.26 eV, 14% of their mean size (0.08 eV without RPBE)"}, "reaction_energy_eV": {"rev-vdW-DF2": -0.68, "r²SCAN+rVV10": -0.96, "optB88-vdW": -0.59, "RPBE": -0.38, "range": "0.58 eV, 89% of their mean size (0.37 eV without RPBE)", "signs": "agree"}, "rates": {"about": "By transition-state theory, at kT/h over the highest in free energy of the top and the two sides, with no tunnelling, diffusion or count of equivalent paths. Where two fragments meet, a constant is per site, and is to be multiplied by both coverages. The adsorbate's atoms vibrate harmonically on a rigid slab, with imaginary modes and those under 50 cm⁻¹ raised to that, which understates the entropy of what is loosely bound.", "°C": [200, 300, 400], "forward": {"rev-vdW-DF2_zero_point_change_to_the_top_eV": -0.07, "rev-vdW-DF2_prefactor_over_the_top_at_300_°C_per_s": "4.8e+12", "log10_rate_constant_per_s": {"rev-vdW-DF2": [-5.9, -2.7, -0.3], "r²SCAN+rVV10": [-5.6, -2.4, -0.1], "optB88-vdW": [-6.5, -3.1, -0.7], "RPBE": [-8.4, -4.7, -2.0], "range": [2.8, 2.3, 1.9], "range_without_RPBE": [0.9, 0.7, 0.6]}}, "backward": {"rev-vdW-DF2_zero_point_change_to_the_top_eV": -0.05, "rev-vdW-DF2_prefactor_over_the_top_at_300_°C_per_s": "1.6e+13", "log10_rate_constant_per_s": {"rev-vdW-DF2": [-13.0, -8.4, -5.1], "r²SCAN+rVV10": [-15.6, -10.5, -6.9], "optB88-vdW": [-12.6, -8.1, -4.9], "RPBE": [-12.2, -7.7, -4.6], "range": [3.4, 2.8, 2.3], "range_without_RPBE": [3.0, 2.4, 2.0]}}}, "in_rev-vdW-DF2": {"apart": {"NHN*": "N to 1 Pt (×2)", "NH*": "N to 3 Pt", "N*": "N to 3 Pt"}, "along_the_path": {"before": {"eV_against_the_top_on_the_structures_mesh": -1.8, "parting_N1–N2_Å": 1.24, "bonded": "N to 1 Pt (×2)"}, "top": {"eV_against_the_top_on_the_structures_mesh": 0.0, "parting_N1–N2_Å": 1.85, "bonded": "N to 2 Pt; N to 3 Pt"}, "after": {"eV_against_the_top_on_the_structures_mesh": -2.16, "parting_N1–N2_Å": 3.06, "bonded": "N to 3 Pt (×2)"}}, "at_the_top": {"bonds_to_the_slab_Å": {"N1–Pt(s)": [1.91, 1.99], "N2–Pt(s)": [2.0, 2.13, 2.29]}, "own_bonds_Å": {"N2–H3": 1.03}, "bader_charge_e": -0.73, "bader_charges_e": {"N1": -0.43, "N2": -0.73, "H3": 0.42}, "work_function_eV": {"clean": 5.95, "with_it": 5.66}, "d_band_centre_of_the_bonded_atoms_when_clean_eV": -2.18, "largest_move_of_a_slab_atom_Å": 0.36, "wavenumbers_cm-1": "546i 220 362 460 481 531 771 908 3368", "structure_Å": "N1 0.00 0.00 1.42; N2 0.04 -1.83 1.21; H3 -0.03 -2.07 2.20; Pt(s) -1.41 -0.65 0.19; Pt(s) 1.18 0.81 0.16; Pt(s) -0.83 -3.62 0.06; Pt(s) 1.64 -1.96 0.01"}}, "run_times": ["a search for a fragment's poses with the learned potential PET-MAD (79 atoms): 303 s on 16 vCPUs (Intel Xeon).", "a search for a step's saddles with the learned potential PET-MAD (79 atoms): 1,047 s on 16 vCPUs (Intel Xeon).", "rev-vdW-DF2 search for a saddle and its ends in our DFT code, with the learned potential PET-MAD choosing the steps (79 atoms): 1,951 s on 16 vCPUs (Intel Xeon).", "rev-vdW-DF2 relaxation of a slab in our DFT code (76 atoms): 85 s on 16 vCPUs (Intel Xeon).", "rev-vdW-DF2 single point on a slab in our DFT code, with a search for lower electronic states, 3 runs (76 to 79 atoms): 46 to 855 s each on 16 vCPUs (AMD EPYC, Intel Xeon).", "r²SCAN+rVV10 single point on a slab in our DFT code, with a search for lower electronic states, 2 runs (76 to 79 atoms): 208 to 869 s each on 16 vCPUs (AMD EPYC, Intel Xeon).", "optB88-vdW single point on a slab in our DFT code, with a search for lower electronic states, 2 runs (76 to 79 atoms): 71 to 138 s each on 16 vCPUs (AMD EPYC, Intel Xeon).", "RPBE single point on a slab in our DFT code, with a search for lower electronic states, 2 runs (76 to 79 atoms): 78 to 128 s each on 16 vCPUs (AMD EPYC, Intel Xeon).", "searches for saddles and their ends with a learned potential, and not DFT (79 atoms): 11 s on one shared H100.", "rev-vdW-DF2 force constants of an adsorbate by finite differences in our DFT code (79 atoms): 340 s on 16 vCPUs (AMD EPYC)."]}